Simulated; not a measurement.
{"formula": "Ga2AmCl8", "space_group": "P2/c", "property": "relaxed structure and formation energy", "method": {"name": "r²SCAN+rVV10", "program": "dft", "known_error": "On compounds of Pa to Cm in our tests, with or without rVV10, it missed over 50 measured formation enthalpies by 0.07 to 0.08 eV per atom and 147 volumes by 2.2% on average."}, "notes": ["DFT took every step of the relaxation. No distortion of lower symmetry was looked for, except any that an order of spins or orbitals brings, so the crystal may be unstable against one.", "The values with spin–orbit coupling rest on a further run, with no atom moved and the spins started along c. All the others leave it out. With Pa to Cm we haven't tested the coupling's effect on the formation energy against measurement, and it can differ much between functionals and between programs.", "The hull is built from a list of measured and predicted phases of these elements, in the same method. Most of those were relaxed by a learned potential and then loosely by DFT, which in a few left the potential's cell as it was.", "In our tests the cohesive energies of Th to Cm missed by up to 1 eV per atom.", "The density takes Am's mass number as 243.", "A label such as Cl1 counts that element's sites, in the structure's order.", "Our list of phases has no other structure of this formula, so none was compared.", "Nearly all the compounds of Am from which the hull is built are copies of like elements' compounds, so a missing competing phase is likelier than usual.", "A partly filled 5f shell has several states in r²SCAN, and a calculation can end in one that is up to 0.1 eV per atom above the lowest, with another gap and another ranking of the magnetic orders. In our tests against measurement, r²SCAN bound trivalent americium too weakly, by about 0.8 eV for each Am atom, and tetravalent by 0.4. So it can make americium divalent where it really isn't.", "The moments on americium are the spins alone, without the orbital moment. In trivalent americium, the usual kind, the orbital moment cancels the spin, so americium may really have no moment.", "Americium has no stable isotope, so this crystal is radioactive.", "Its two gaps alone don't show whether spin–orbit coupling has inverted the bands.", "With spin–orbit coupling a gap in r²SCAN+rVV10 is usually too narrow, unless the bands are inverted, so it needn't be nearer the real one than the gap without.", "r²SCAN+rVV10 can choose the wrong magnetic order, or give one to a crystal that really has none."], "caution": "Some of these results are doubtful; see the notes after them.", "values": {"formation_energy_eV_per_atom": -1.74, "energy_above_hull_meV_per_atom": 0, "cohesive_energy_eV_per_atom": 3.48, "band_gap_eV": 0.71, "gap_is_direct": false, "least_direct_gap_eV": 0.73, "density_g_per_cm3": 3.73, "volume_Å3_per_atom": 26.93, "magnetic_order": "ferromagnetic", "kind_of_order_is_decided_in_this_method": false, "net_moment_μB_per_formula_unit": 7.0, "formation_energy_with_spin_orbit_eV_per_atom": -1.717, "band_gap_with_spin_orbit_eV": 0.21, "dimensions_of_bonding": 2, "is_polar": false, "nearest_neighbours_Å": {"Ga–Cl": 2.19, "Am–Cl": 2.97}, "neighbours": {"Ga": "4 Cl (3 at 2.19 and 1 at 2.20 Å) [GaCl₄ tetrahedron, angles 103 to 114°]", "Am": "8 Cl at 2.97 to 3.01 Å [AmCl₈ triangular dodecahedron]", "Cl1": "1 Ga at 2.19 Å and 1 Am at 3.01 Å", "Cl2": "1 Ga at 2.19 Å and 1 Am at 2.98 Å", "Cl3": "1 Ga at 2.19 Å and 1 Am at 2.97 Å", "Cl4": "1 Ga at 2.20 Å and 1 Am at 3.00 Å"}, "shortest_distances_of_other_pairs_Å": {"Ga–Am": 3.79}, "lowest_mixture_of_other_formulas": [{"formula": "GaCl3", "space_group": "P2_1/c", "share_of_atoms": 0.545, "formation_energy_eV_per_atom": -1.366, "structure_is_by_analogy": true}, {"formula": "Am2Cl5", "space_group": "C2/c", "share_of_atoms": 0.318, "formation_energy_eV_per_atom": -2.565, "structure_is_by_analogy": true}, {"formula": "GaCl2", "space_group": "C2/m", "share_of_atoms": 0.136, "formation_energy_eV_per_atom": -1.258, "structure_is_by_analogy": true}], "energy_above_that_mixture_meV_per_atom": -7}, "structure": {"cell": {"a": 6.645, "b": 6.943, "c": 12.853, "beta": 92.35}, "sites": [["Ga", "4g", 0.1785, 0.2474, 0.4128], ["Am", "2e", 0, 0.6752, 0.25], ["Cl", "4g", 0.1323, 0.3385, 0.1215], ["Cl", "4g", 0.2686, 0.0045, 0.8238], ["Cl", "4g", 0.2273, 0.1644, 0.5761], ["Cl", "4g", 0.352, 0.5023, 0.3697]], "relaxed_in": "r²SCAN+rVV10", "before_relaxation": {"source": "a guess, made by putting other elements into another crystal's structure, with its cell estimated from like compounds, by learned potentials and a fit to DFT's volumes", "space_group": "P2/c", "cell": {"a": 7.48, "b": 7.146, "c": 12.918, "beta": 94.63}, "sites": [["Ga", "4g", 0.1688, 0.2369, 0.422], ["Am", "2e", 0, 0.654, 0.25], ["Cl", "4g", 0.111, 0.3265, 0.1164], ["Cl", "4g", 0.2322, 0.0282, 0.8452], ["Cl", "4g", 0.2353, 0.1919, 0.5898], ["Cl", "4g", 0.3266, 0.472, 0.3645]]}}, "notes_on_the_results": {"notes": ["The lowest orders that were compared lie within 1 meV per magnetic atom of each other, so in this method the crystal would order only below about 10 K, if at all, unless other pairs of spins couple more strongly.", "The crystal's relaxation moved far from the starting structure.", "Through its 4 Cl, Ga shares an edge with 1 Am, and corners with 2 Am. Through its 8 Cl, Am shares edges with 2 Ga, and corners with 4 Ga.", "The strongest bonds, judged by their lengths, form layers, and the shortest contact between those is Cl–Cl at 3.61 Å.", "The formation energy is relative to α-Ga, double hcp Am (antiferromagnetic in r²SCAN+rVV10, unlike the real metal) and Cl₂ molecules.", "The GaCl₃ in the mixture lies 5 meV per atom below a measured form, which is in space group C2/m (COD 8103997).", "The GaCl₂ in the mixture lies 30 meV per atom below a measured form, which is in space group Pnna (COD 2107309).", "The magnetic order is undecided, since the lowest states are too close to rank with confidence.", "The gap depends on the order: in r²SCAN+rVV10 and on the same k-points, another state, with opposed spins and no net moment, has a gap that is 0.07 eV wider.", "The band gap is indirect, from the zone-boundary point k = (0.5, 0.5, 0) to Γ. Both edges of the gap belong to the majority spin. The least direct gap within one spin lies at Γ. r²SCAN puts the filled 5f levels of americium too high and the empty ones too low, so the real gap may be much wider than r²SCAN's, as it was by 1.5 to 2 eV in our tests of three dioxides. Here k is in the reciprocal axes of the conventional cell."]}, "run_times": {"relaxation_and_ground_state": ["r²SCAN+rVV10 single point, 26 runs (spin-polarised): from 28 s (22 atoms, 24 k-points, light settings) to 99 s (44 atoms, 18 k-points, light settings) on 16 vCPUs (Intel Xeon), summing to 23 min.", "r²SCAN+rVV10 relaxation, 4 runs (spin-polarised): from 62 s (22 atoms, 36 k-points, 2 steps) to 11 min (22 atoms, 36 k-points, 18 steps) on 16 vCPUs, summing to 16 min.", "r²SCAN+rVV10 single point with band energies, 3 runs (22 atoms, spin-polarised): from 56 s (24 k-points, bands at 17 k-points) to 2.0 min (64 k-points, bands at 89 k-points) on 16 vCPUs (Intel Xeon), summing to 4.3 min.", "r²SCAN+rVV10+SOC single point with band energies, 2 runs (22 atoms, 24 k-points): 6.4 min (bands at 17 k-points) and 25 min (with a search for the band edges over many further k-points) on 16 vCPUs (Intel Xeon).", "Together these used 20 vCPU-hours."]}}